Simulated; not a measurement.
{"defect": "a regular Hf atom, as a place where a carrier may trap itself", "place": "5.0 Å into the amorphous HfO₂ from interface 2, the first interface of SiO₂ with HfO₂", "stack": "HfO₂/SiO₂ on Si(001) (model 2)", "series": ["regular sites of one stack as traps, in a stack of HfO₂/SiO₂ on Si(001) (model 2)"], "model": "The clean cell has 289 atoms and is 10.9 × 10.9 Å in the plane. It repeats 16 Å of Si, 6 Å of amorphous SiO₂, 11 Å of amorphous HfO₂ and 6 Å of amorphous SiO₂, with no vacuum. The cell is a periodic stack of 16 Å of Si(001), at its own r²SCAN lattice in the plane, and 11 Å of amorphous HfO₂, of about 9.3 g/cm³, with 6 Å of amorphous SiO₂ between them on each side. The channel's two faces have 24 Si–O and 4 Si–H bonds, and 2 Si–Si between their own atoms. The film has just enough oxygen to close every shell. The learned potentials NEP89 and PET-MAD melted the film and cooled it over about 160 ps, with restraints that kept the faces' chosen bonds, the layers and a small dipole, and kept it from crystallising. It was chosen from several such quenches for a clean gap and a weak field in the channel, in r²SCAN. r²SCAN made and undid 48 defects in it, to let it settle, and relaxed its atoms and its period. A real interface has many local structures, and this is only one model. The disorder of so small a cell leaves a built-in field of about 0.6 V/nm in the film, in HSE06, which shifts its levels with depth.", "method": "Plane-wave PAW DFT in our DFT code, with waves that fade out about a cutoff of 510 eV and end at 561, the one k-point (¼, ¼, ¼) and 0.01 eV of Gaussian smearing. The meta-GGA r²SCAN and the screened hybrid HSE06 each relaxed all the atoms, at a fixed lattice. The learned potential PET-MAD, which knows no charge, relaxed 32 starts near this site and proposed 2 forms. Rough neutral single points, and then the relaxed states' orbitals, suggested which charges could be stable with the Fermi level between about -1.6 and 2.6 eV on HSE06's scale below. No charge past ±4 was tried, nor past ±2 in a cell that differs from the clean one only by an O atom or an added H. r²SCAN relaxed the likeliest forms, and some that were built by rule, with the charge 0 or −1. In each charge that it held, it also relaxed any new form among the lowest two that another learned potential found from those forms and 32 or more distortions. That search had two rounds, whose starts and forms are counted together, repeats included. The second had more and other distortions, and handed up to twice as many forms to r²SCAN. HSE06 relaxed the lowest of them and further starts, with the charge 0 or −1. Each charge's lowest state was then solved again, in every functional, with a free spin and a search for lower electronic states. A charge counts only if it stays at the defect. Its periodic images are removed by this study's own solution of Komsa and Pasquarello's model, with a Gaussian charge and a fitted dipole between layers of calculated permittivity, lined up at the far atoms. As a check, HSE06 relaxed each state again in a cell of twice the area, without that search. A layer's band edges are calculated apart, in the same functional on a k-mesh, and lined up by the potential at its inner atoms. They are the bulk material's, and lack a thin layer's confinement, though a monolayer's are those of the lone sheet. A crystal's have r²SCAN's shift from spin–orbit coupling, which nothing else has, and a glass's lie in the tails of its bands. No energy has vibrations or temperature.", "known_errors": "Against 10 measured levels of dangling bonds at Si and SiC under SiO₂, HSE06 was 0.58 eV off on average (28% of the gap). That failed our check, as it did no better between like cases than predicting no change. On Si its +1/0 levels were on average 0.31 eV too low (28%), and its 0/−1 levels 0.13 eV too high (12%). On SiC those of a C adatom over a second-layer C, which may not be the measured centre, were 2.01 eV too high (62%). Against 46 measured levels of main-group defects in bulk crystals, placed in the middle of such stacks' channels, HSE06 gave a value for 43, and was 0.13 eV off on average (7% of the gap). That missed our marks, but beat predicting no change between like cases. Against 24 measured levels of transition metals placed likewise, HSE06 was 0.18 eV off on average (13% of the gap). That passed our check. Against 9 measured levels in insulators, which are less surely assigned, HSE06 gave a value for 7, and was 0.54 eV off on average (8% of the insulator's calculated gap), mostly too low. That missed our marks, but beat predicting no change between like cases. Against 36 measured valence offsets at insulators, HSE06 was 0.73 eV off on average (36% of their size), mostly too low. That missed our marks, but beat predicting no change between like cases. HSE06's isotropic hyperfine couplings were a median of 22% from 9 measured ones. That missed our marks, but beat predicting no change between like cases. This stack's HSE06 barrier for holes from Si into amorphous SiO₂, as a mean over its interfaces, is 0.63 eV (14%) under the median of 4 laboratories' measurements. This stack's HSE06 barrier for holes from amorphous HfO₂ into amorphous SiO₂, as a mean over its interfaces, is 0.32 eV (32%) under the median of 2 laboratories' measurements. This stack's HSE06 barrier for electrons from the valence edge of Si into amorphous SiO₂, as a mean over its interfaces, is 0.60 eV (14%) under the median of 2 laboratories' measurements. A 4×4 k-mesh moved r²SCAN's formation energies of seven defects by up to 0.03 eV (about 1%) in a stack on Si that is 12 Å wide, and a Si vacancy's by 0.18 eV (about 5%) in one of 11 Å. The search for forms had one round unless the method says two, and it can miss a lower one, above all in a glass. After one round, a harder search put some charge over 0.1 eV lower in r²SCAN in 18 of 70 random defects, by 0.55 eV on average (19% of those formation energies) and up to 1.3. After two, a third round did so in 8 of 50 others, by 0.47 eV on average (23% of those formation energies) and up to 1.0. A state with fewer than two unpaired electrons had our DFT code's light search for lower electronic states, and its standard one lowered none of 180 such states. In 139 defects, VASP's r²SCAN levels on the same structures differed by 0.02 eV on average (0.8% of the first layer's HSE06 gap).", "notes": ["The clean stack has this site as it stands, so the formation energies are only those of charging or reshaping it.", "None of the other charges that were tried gave HSE06 a deep level in that range. This cell can't show a shallow level.", "The defect may have further levels in its own layer's wider gap, since a charge whose orbital lies in the bands of Si can't be kept on it here."], "conventions": "Edges, levels and orbitals count from each functional's own valence edge of Si, where that layer comes nearest to the defect. A formation energy has the Fermi level there. Atoms keep their numbers in the clean stack. The near atoms' places count from the defect's centre, with z across the layers. Each is at its periodic image nearest that, so a bond may cross the cell's edge. An IAO charge is an atom's charge in our DFT code's intrinsic atomic orbitals.", "the_site_in_the_clean_stack_in_HSE06": {"atoms": [{"atom": "Hf150", "bonds_angstrom": ["O 1.985", "O 1.998", "O 2.028", "O 2.235", "O 2.294", "O 2.405"], "iao_charge": 1.61}]}, "band_edges_eV": {"HSE06": {"Si": {"valence": 0.0, "conduction": 1.13}, "amorphous SiO₂": {"valence": -3.87, "conduction": 3.61}, "amorphous HfO₂": {"valence": -2.95, "conduction": 2.6}}, "HISS": {"Si": {"valence": 0.0, "conduction": 1.41}, "amorphous SiO₂": {"valence": -4.39, "conduction": 4.15}, "amorphous HfO₂": {"valence": -3.36, "conduction": 3.0}}, "TASK": {"Si": {"valence": 0.0, "conduction": 1.0}, "amorphous SiO₂": {"valence": -3.62, "conduction": 4.88}, "amorphous HfO₂": {"valence": -2.69, "conduction": 2.62}}, "r²SCAN": {"Si": {"valence": 0.0, "conduction": 0.76}, "amorphous SiO₂": {"valence": -3.26, "conduction": 3.11}, "amorphous HfO₂": {"valence": -2.46, "conduction": 1.99}}, "G₀W₀ from HSE06, in the bulk crystal, on HSE06's scale, with no like correction to the defect's levels": {"known_error": "G₀W₀'s edges aren't shown to be better than the hybrids'. It has no vertex terms or vibrations, its gap of Si is 1.41 eV, or 26% over the 1.12 measured at room temperature, and a start from r²SCAN made seven crystals' gaps 6 to 15% narrower.", "Si": {"valence": -0.55, "conduction": 0.86}}}, "lowest held charges as the Fermi level rises through the gap of Si": {"HSE06": ["0"], "HISS": ["0"], "TASK": ["0"], "r²SCAN": ["0"]}, "charge_states": [{"charge": "0", "formation_energy_eV": {"HSE06": 0.0, "HISS": 0.0, "r²SCAN": 0.0}, "in_HSE06": {"net_spin_moment_mu_B": 0, "atoms": [{"atom": "Hf150", "bonds_angstrom": {"O234": 1.985, "O274": 1.998, "O224": 2.028, "O265": 2.236, "O154": 2.295, "O207": 2.403}, "iao_charge": 1.61, "iao_charge_in_the_clean_stack": 1.61}], "largest_move_of_a_host_atom_angstrom": {"within 5 Å": 0.0, "beyond": 0.0}, "included_correction_for_periodic_images_eV": 0.0, "near_atoms_angstrom": {"Hf150": [0.0, 0.0, 0.0], "O234": [-0.45, -1.43, 1.3], "O274": [1.9, -0.62, 0.06], "O224": [-1.13, 1.53, 0.72], "O265": [-1.14, 0.82, -1.74], "O154": [-0.54, -1.6, -1.56], "O207": [1.12, 0.61, 2.04], "Hf158": [1.53, -1.7, 2.11], "O149": [2.15, 2.45, 0.1], "Hf239": [-2.28, 2.3, -0.88], "Hf267": [3.29, 0.71, 0.96], "Hf237": [-1.7, -0.57, -3.13], "O289": [-3.11, -1.86, 0.3], "Hf280": [-2.16, -2.31, 2.13], "Hf188": [-2.11, -3.08, -1.04], "Hf132": [-1.57, 2.84, 2.28], "Hf225": [0.76, -2.86, -2.7]}}, "change of HSE06's formation energy in a cell of twice the area, eV": 0.0}], "charges_tried_and_not_held": {"HSE06": {"−1": "an electron lay in the stack's own empty states, wholly or in part"}, "r²SCAN": {"−1": "an electron lay in the stack's own empty states, wholly or in part"}}, "run_times": ["r²SCAN relaxation in our DFT code (289 atoms): 183 s on 16 vCPUs (AMD EPYC).", "search of the defect's forms with the learned potential PET-MAD, 2 runs (289 atoms): 133 to 169 s each on 16 vCPUs (AMD EPYC, Intel Xeon).", "r²SCAN single point with a search for lower states in our DFT code (289 atoms): 187 s on 32 vCPUs (AMD EPYC).", "r²SCAN rough single points on the proposed forms in our DFT code (289 atoms): 71 s on 16 vCPUs (AMD EPYC 9755).", "r²SCAN relaxation in our DFT code, 2 runs (289 atoms): 13 to 38 s each on one H100.", "relaxations with a learned potential, and not DFT, 2 runs (289 atoms): 6 to 13 s each on one shared H100.", "r²SCAN single point with a search for lower states in our DFT code (289 atoms): 20 s on one H100.", "HSE06 relaxation in our DFT code (289 atoms): 627 s on 32 vCPUs (AMD EPYC).", "HSE06 single point with a search for lower states in our DFT code (289 atoms): 73 s on one H200.", "HSE06 relaxation in our DFT code, 3 runs (289 to 578 atoms): 28 to 114 s each on one H100.", "HSE06 single point with a search for lower states in our DFT code (289 atoms): 76 s on one H100.", "HISS single point with a search for lower states in our DFT code (289 atoms): 95 s on one H100.", "HISS single point with a search for lower states in our DFT code (289 atoms): 122 s on one H200.", "TASK single point with a search for lower states in our DFT code (289 atoms): 21 s on one H100.", "TASK single point with a search for lower states in our DFT code (289 atoms): 224 s on 32 vCPUs (AMD EPYC).", "HSE06 relaxation in our DFT code (578 atoms): 91 s on one H200."]}